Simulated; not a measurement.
{"material": "amorphous Hf₀.₆Ga₀.₄O₁.₈ on Si", "family": "amorphous insulators on silicon, germanium and other cubic channels", "design": {"channel": "Si", "host": "Hf", "guest": "Ga", "share": 0.4, "nitrogen": 0}, "what": "one cell of amorphous Hf₀.₆Ga₀.₄O₁.₈", "formula": "Ga16Hf24O72", "method": "Quenched from the melt with the learned potential PET-MAD, which also gave the vibrations, and relaxed with its cell in r²SCAN (our DFT code). The gap with vibrations is from one snapshot, so its difference from the gap at rest is noisy. A gap is at Γ. It passes over one filled level for every 20 anions, and up to as many empty ones that are spread over fewer than ten atoms. The optical permittivity is from r²SCAN in VASP.", "check_against_measurements": {"summary": "This method failed its check, against internal photoemission from one group on 12 channels and photoemission from seven groups on silicon. Between channels, a change in the insulator's conduction edge over the channel's valence edge was 0.68 eV off (root mean square), where 0.5 was allowed and predicting no change gives 0.70. A change of insulator was 0.69 eV off for electrons, against 0.64, and 0.87 for holes, against 0.92. Without silica, both were about twice as far off as predicting no change. Against internal photoemission, the conduction edges of insulators other than silica lay 0.5 eV too low on silicon, on average, and 0.5 eV too high on germanium. Barriers for holes were 0.7 eV too high on average, and Al₂O₃'s and HfO₂'s on silicon 0.9 to 2.3 eV too high. Nine of the alloy channels weren't compared, SiGe among them. The channel's gap, which the barrier for electrons subtracts, is unchecked, as are the density, the permittivity and the bonds.", "properties": {}}, "caveats": ["By our own rule, a cell is partly crystallised if its cations' strongest Bragg peak is over half a perfect crystal's. Glassy ones have 0.15 to 0.4 of it, and some lie between.", "The hybrid's gaps of these glasses can miss those of real films by about 2 eV either way. Silica's is 9.9 eV against a measured 8.9 (Afanas'ev and Stesmans, 2000)."], "quench_ps": 14.4, "partly_crystallised": false, "density_g_cm3": 7.501, "optical_permittivity_zz": 3.884, "gap_ev": {"r2scan": 3.976, "hse06": 5.058, "dielectric_dependent_pbe0": 5.878, "dielectric_dependent_pbe0_with_vibrations": 5.591}, "cations": {"Ga": {"anions_around": 4.5, "median_bond_angstrom": 1.885}, "Hf": {"anions_around": 6.458, "median_bond_angstrom": 2.113}}, "largest_force_left_ev_angstrom": 0.049, "structure_from_learned_potential": {"lattice_angstrom": [[11.364, 0.0, 0.0], [0.0, 11.364, 0.0], [0.0, 0.0, 11.364]], "sites_fractional": [["O", 0.9889, 0.4208, 0.1164], ["O", 0.1769, 0.7915, 0.8113], ["O", 0.9498, 0.7933, 0.8925], ["O", 0.2009, 0.5703, 0.2255], ["Hf", 0.5543, 0.2982, 0.7679], ["Hf", 0.4256, 0.1456, 0.3274], ["Ga", 0.4301, 0.5441, 0.4641], ["Hf", 0.582, 0.1959, 0.0414], ["O", 0.4232, 0.5313, 0.1573], ["O", 0.0486, 0.4987, 0.7068], ["O", 0.4227, 0.3191, 0.0425], ["Hf", 0.8494, 0.1884, 0.8883], ["O", 0.3084, 0.0503, 0.2294], ["O", 0.834, 0.8486, 0.6342], ["O", 0.461, 0.5349, 0.6154], ["Hf", 0.9928, 0.8284, 0.5181], ["Ga", 0.4007, 0.0413, 0.8495], ["O", 0.1251, 0.3622, 0.2755], ["O", 0.9005, 0.721, 0.4067], ["Ga", 0.9022, 0.8148, 0.262], ["O", 0.9434, 0.1591, 0.7339], ["Ga", 0.8818, 0.0723, 0.4027], ["O", 0.8953, 0.3676, 0.5927], ["Hf", 0.2851, 0.1262, 0.5903], ["O", 0.7876, 0.5854, 0.5547], ["O", 0.2922, 0.1202, 0.9414], ["Hf", 0.8783, 0.694, 0.0152], ["O", 0.5364, 0.6309, 0.9492], ["O", 0.6187, 0.7329, 0.6925], ["O", 0.5441, 0.0053, 0.3814], ["O", 0.5774, 0.5155, 0.3833], ["O", 0.1007, 0.0584, 0.1536], ["O", 0.7136, 0.7815, 0.9713], ["Ga", 0.0797, 0.4397, 0.9763], ["O", 0.6332, 0.7775, 0.4425], ["O", 0.5283, 0.1401, 0.88], ["O", 0.252, 0.838, 0.2946], ["O", 0.742, 0.1246, 0.0236], ["O", 0.0143, 0.1406, 0.3428], ["Hf", 0.0222, 0.2247, 0.1709], ["Hf", 0.3351, 0.6968, 0.2209], ["Hf", 0.0312, 0.5332, 0.2672], ["O", 0.1747, 0.7882, 0.5604], ["Hf", 0.8028, 0.4094, 0.1567], ["O", 0.3115, 0.9949, 0.7196], ["O", 0.5032, 0.7759, 0.2046], ["O", 0.0441, 0.4955, 0.4431], ["O", 0.7778, 0.1475, 0.5139], ["Hf", 0.7315, 0.6337, 0.3894], ["O", 0.3717, 0.2386, 0.7472], ["Hf", 0.5375, 0.7946, 0.0316], ["Ga", 0.7584, 0.2905, 0.6052], ["Hf", 0.3026, 0.3068, 0.9049], ["O", 0.8914, 0.3636, 0.8541], ["O", 0.1292, 0.3287, 0.8633], ["O", 0.377, 0.7133, 0.7699], ["O", 0.3386, 0.7404, 0.0502], ["Hf", 0.5145, 0.5967, 0.7588], ["Ga", 0.7776, 0.4787, 0.8592], ["O", 0.4365, 0.1424, 0.5205], ["Hf", 0.5244, 0.4685, 0.0217], ["Hf", 0.2852, 0.4087, 0.1719], ["O", 0.7765, 0.5307, 0.0191], ["Ga", 0.286, 0.8295, 0.6802], ["O", 0.2378, 0.9878, 0.4852], ["O", 0.4114, 0.8401, 0.5675], ["O", 0.8332, 0.5032, 0.2966], ["Hf", 0.1713, 0.3497, 0.4482], ["O", 0.6384, 0.9956, 0.6124], ["O", 0.5047, 0.1274, 0.17], ["O", 0.6245, 0.3795, 0.1608], ["Hf", 0.0343, 0.6763, 0.7965], ["Ga", 0.2976, 0.8198, 0.4496], ["O", 0.4427, 0.4336, 0.8528], ["O", 0.642, 0.3404, 0.9412], ["Ga", 0.6018, 0.1272, 0.5038], ["O", 0.9727, 0.1927, 0.0071], ["O", 0.3062, 0.4421, 0.4517], ["O", 0.5938, 0.2277, 0.368], ["Hf", 0.0241, 0.3204, 0.7197], ["Ga", 0.2439, 0.1035, 0.0917], ["Hf", 0.6326, 0.8875, 0.2873], ["Ga", 0.3086, 0.7742, 0.9032], ["Ga", 0.9481, 0.5307, 0.5724], ["Ga", 0.5724, 0.8476, 0.5783], ["O", 0.9673, 0.6701, 0.1756], ["O", 0.0298, 0.8901, 0.3474], ["O", 0.5977, 0.2906, 0.5929], ["O", 0.1537, 0.2611, 0.608], ["Ga", 0.5563, 0.3712, 0.312], ["O", 0.84, 0.6211, 0.805], ["O", 0.7977, 0.9595, 0.3207], ["Hf", 0.7784, 0.9444, 0.0065], ["O", 0.8529, 0.2565, 0.2115], ["O", 0.742, 0.7393, 0.2446], ["O", 0.7232, 0.2099, 0.749], ["O", 0.951, 0.0021, 0.5408], ["Ga", 0.7795, 0.7006, 0.6765], ["O", 0.3723, 0.6757, 0.3961], ["O", 0.435, 0.8968, 0.9205], ["O", 0.651, 0.4677, 0.7584], ["O", 0.402, 0.3219, 0.2788], ["Hf", 0.8161, 0.024, 0.6653], ["O", 0.2453, 0.1901, 0.4061], ["O", 0.98, 0.6884, 0.6278], ["Hf", 0.1557, 0.0164, 0.3257], ["O", 0.0213, 0.5851, 0.9472], ["O", 0.6302, 0.9342, 0.107], ["O", 0.8157, 0.0054, 0.8431], ["O", 0.8947, 0.8675, 0.1049], ["O", 0.2025, 0.2634, 0.0941], ["O", 0.2412, 0.4619, 0.0016]]}, "structure_after_r2scan": {"lattice_angstrom": [[11.188, 0.036, 0.035], [0.036, 11.123, -0.372], [0.035, -0.372, 11.667]], "sites_fractional": [["O", 0.9894, 0.4236, 0.1147], ["O", 0.1707, 0.7965, 0.8155], ["O", 0.9359, 0.8035, 0.9119], ["O", 0.1992, 0.5743, 0.2322], ["Hf", 0.5542, 0.2889, 0.7731], ["Hf", 0.4252, 0.1481, 0.3201], ["Ga", 0.4267, 0.5466, 0.4603], ["Hf", 0.5841, 0.1986, 0.0411], ["O", 0.4233, 0.5363, 0.1523], ["O", 0.0516, 0.5041, 0.7142], ["O", 0.4237, 0.3214, 0.0397], ["Hf", 0.8547, 0.1887, 0.8885], ["O", 0.3177, 0.0357, 0.2167], ["O", 0.826, 0.8491, 0.6227], ["O", 0.4682, 0.5404, 0.6064], ["Hf", 0.995, 0.8269, 0.5203], ["Ga", 0.4015, 0.0358, 0.8459], ["O", 0.1191, 0.3669, 0.2742], ["O", 0.921, 0.7046, 0.4012], ["Ga", 0.9061, 0.8173, 0.268], ["O", 0.9502, 0.1601, 0.736], ["Ga", 0.8907, 0.0713, 0.4117], ["O", 0.8928, 0.3708, 0.6065], ["Hf", 0.2875, 0.123, 0.6008], ["O", 0.7896, 0.5872, 0.5501], ["O", 0.2901, 0.1128, 0.9418], ["Hf", 0.8792, 0.6936, 0.0339], ["O", 0.5313, 0.634, 0.9453], ["O", 0.6146, 0.7366, 0.694], ["O", 0.5415, 0.0079, 0.3746], ["O", 0.5807, 0.5182, 0.3797], ["O", 0.1025, 0.0531, 0.1556], ["O", 0.7139, 0.7782, 0.9715], ["Ga", 0.0714, 0.4407, 0.9754], ["O", 0.6348, 0.7803, 0.4398], ["O", 0.5295, 0.1367, 0.8791], ["O", 0.2508, 0.8405, 0.3009], ["O", 0.7436, 0.1213, 0.0142], ["O", 0.0131, 0.1487, 0.3449], ["Hf", 0.0231, 0.2217, 0.1708], ["Hf", 0.3362, 0.7003, 0.2149], ["Hf", 0.0274, 0.5419, 0.2827], ["O", 0.1746, 0.7867, 0.5588], ["Hf", 0.8066, 0.4091, 0.1488], ["O", 0.3099, 0.9892, 0.7192], ["O", 0.5064, 0.7769, 0.1975], ["O", 0.0406, 0.4892, 0.4512], ["O", 0.7753, 0.1496, 0.5148], ["Hf", 0.7335, 0.6315, 0.3912], ["O", 0.3691, 0.2255, 0.7502], ["Hf", 0.5393, 0.8034, 0.031], ["Ga", 0.7533, 0.2949, 0.6111], ["Hf", 0.3002, 0.3, 0.9103], ["O", 0.898, 0.3693, 0.8643], ["O", 0.13, 0.3258, 0.8601], ["O", 0.369, 0.7061, 0.7715], ["O", 0.3258, 0.7508, 0.0524], ["Hf", 0.5144, 0.5952, 0.7542], ["Ga", 0.7776, 0.4833, 0.86], ["O", 0.4263, 0.1497, 0.5126], ["Hf", 0.526, 0.4736, 0.0165], ["Hf", 0.2827, 0.4108, 0.1714], ["O", 0.7699, 0.5355, 0.0205], ["Ga", 0.2822, 0.8188, 0.6826], ["O", 0.2352, 0.9909, 0.4853], ["O", 0.4095, 0.8304, 0.5712], ["O", 0.8345, 0.4992, 0.2934], ["Hf", 0.1677, 0.3421, 0.4412], ["O", 0.6292, 0.0018, 0.6101], ["O", 0.5086, 0.1335, 0.1659], ["O", 0.6249, 0.3757, 0.1533], ["Hf", 0.0239, 0.6838, 0.8049], ["Ga", 0.2978, 0.8216, 0.4517], ["O", 0.4409, 0.4286, 0.8538], ["O", 0.6469, 0.3394, 0.9378], ["Ga", 0.5959, 0.1295, 0.5001], ["O", 0.9772, 0.1858, 0.0054], ["O", 0.3001, 0.4423, 0.4557], ["O", 0.5915, 0.2332, 0.3709], ["Hf", 0.0289, 0.3211, 0.7179], ["Ga", 0.2478, 0.0941, 0.0902], ["Hf", 0.6377, 0.8861, 0.2821], ["Ga", 0.3045, 0.7758, 0.9062], ["Ga", 0.951, 0.532, 0.5814], ["Ga", 0.5722, 0.8462, 0.5781], ["O", 0.9749, 0.6726, 0.1799], ["O", 0.0284, 0.8962, 0.3559], ["O", 0.5907, 0.2846, 0.6019], ["O", 0.1547, 0.2582, 0.599], ["Ga", 0.5607, 0.3702, 0.3028], ["O", 0.8367, 0.6208, 0.7957], ["O", 0.8005, 0.9554, 0.3327], ["Hf", 0.795, 0.9389, 0.9966], ["O", 0.85, 0.2552, 0.201], ["O", 0.7488, 0.7309, 0.2469], ["O", 0.7282, 0.2066, 0.7469], ["O", 0.9529, 0.0053, 0.5469], ["Ga", 0.7774, 0.7037, 0.6756], ["O", 0.3744, 0.6756, 0.3869], ["O", 0.4347, 0.8959, 0.92], ["O", 0.6518, 0.4619, 0.7594], ["O", 0.4015, 0.3291, 0.2744], ["Hf", 0.8112, 0.0303, 0.6643], ["O", 0.244, 0.1853, 0.379], ["O", 0.982, 0.6966, 0.6372], ["Hf", 0.1631, 0.0158, 0.3216], ["O", 0.0167, 0.5912, 0.9486], ["O", 0.6433, 0.9353, 0.1117], ["O", 0.8205, 0.0035, 0.8343], ["O", 0.8916, 0.8718, 0.1175], ["O", 0.2041, 0.2576, 0.0954], ["O", 0.2351, 0.459, 0.0074]]}, "run_times": ["r²SCAN and HSE06 on the channel's crystal in our DFT code (8 atoms): 26 s on 16 vCPUs (Intel Xeon).", "melt, quench and vibrations of the glass with PET-MAD, 6 runs (112 atoms): 1,640 to 2,486 s each on 4 vCPUs (AMD EPYC).", "r²SCAN relaxation of the glass in our DFT code, 6 runs (112 atoms): 163 to 326 s each on 16 vCPUs (AMD EPYC, Intel Xeon).", "levels of the glass in our DFT code, once with HSE06 and twice with dielectric-dependent PBE0, 6 runs (112 atoms): 487 to 642 s each on 16 vCPUs (AMD EPYC).", "melt and quench of the insulator on the channel with PET-MAD, 10 runs (216 atoms): 595 to 1,636 s each on 16 vCPUs (AMD EPYC, Intel Xeon).", "r²SCAN relaxation of the stack in our DFT code, 10 runs (216 atoms): 131 to 555 s each on 16 vCPUs (AMD EPYC, Intel Xeon)."]}